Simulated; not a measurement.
{"formula": "Ba2ScIrO6", "space_group": "Fm-3m", "property": "orbital make-up of the electronic states", "method": {"name": "r²SCAN, with Löwdin's projections of the states", "program": "our DFT code", "known_error": "In our tests on 61 crystals, our DFT code and VASP agreed within 0.05 eV on a centre and 1 point on a share nine times in ten, but another choice of orbitals often changes a share by 10 to 60% of itself, and typically moves a centre by 0.1 eV, or by 0.3 for an early metal's d and 0.7 for a metal's p."}, "notes": ["Our DFT code projects the states on free atoms' orbitals, made orthogonal by Löwdin's method, and our own script averages over energy, so counts and shares are approximate.", "A shell's centre is the mean energy of the middle 80% of its filled states, over all its element's atoms, and its marks are the means around their 10% and 90% points. Its count includes its share of the bonds, so a formally empty shell has one too.", "What a shell has below the lowest energy that is counted, as in the 2s bands of N, O and F, is left out, so its count can be short.", "Energies are from the Fermi level, and states are counted down to −12 eV, or −17 for Ba 5p. A shell may have gaps between its marks, so its centre is a mean and needn't be a level. Weight in a distant band can pull a mark far out, and the centre too.", "Densities of states are of both spins, and are converged to about 5%, except beside narrow peaks and in dips. Those at the Fermi level are averaged over about 0.1 eV, so beside a steep edge they take in its tail.", "The rest of the states lies in shells that aren't named, such as most elements' outer s, or in no orbital, as between the atoms. Most metals' empty p shells aren't projected on, so their neighbours' counts and shares take in part of that weight.", "The empty d shell of Ba is projected on for the shares, and not for the counts.", "The d shells of Ba and Sc are wide enough to take in part of the neighbours' states, so their weight in the filled states and at the Fermi level can be too high.", "These states are calculated without spin–orbit coupling, which would split Ba 5p and Ir 5d.", "The remaining notes are on the crystal's structure and ground state.", "Without a U, r²SCAN can turn an insulating oxide or halide with moments into a metal.", "The magnetic orders were compared without spin–orbit coupling, which is strong on Ir, and can change which is lowest.", "r²SCAN can give a metal moments that are too large, or that the real one lacks, and can choose the wrong order."], "caution": "The crystal's structure or ground state is in some doubt; see the notes after the results.", "values": {"filled_shells": {"Ba 5p": {"electrons_per_atom": 5.9, "centre_eV": -11.71, "lower_mark_eV": -12.0, "upper_mark_eV": -10.3}, "Sc 3d": {"electrons_per_atom": 1.3, "centre_eV": -3.95, "lower_mark_eV": -6.7, "upper_mark_eV": -1.5}, "Ir 5d": {"electrons_per_atom": 6.4, "centre_eV": -4.66, "lower_mark_eV": -6.8, "upper_mark_eV": -0.5}, "O 2p": {"electrons_per_atom": 5.1, "centre_eV": -3.55, "lower_mark_eV": -6.3, "upper_mark_eV": -1.7}}, "states_at_the_fermi_level_per_eV_per_atom": 0.28, "mean_states_per_eV_per_atom_in_ranges_from_the_fermi_level": {"−1.5 to 0 eV": 0.27, "−0.3 to 0 eV": 0.21, "0 to 0.3 eV": 0.37, "0 to 1.5 eV": 0.13}, "shares_at_the_fermi_level_percent": {"Ir 5d": 52, "O 2p": 38, "Ba 5d": 4, "Sc 3d": 3, "the rest": 3}, "states_at_the_fermi_level_per_eV_per_atom_of_its_element": {"Ba 5d": 0.05, "Sc 3d": 0.096, "Ir 5d": 1.48, "O 2p": 0.18}}, "structure": {"cell": {"a": 8.145}, "sites": [["Ba", "8c", 0.25, 0.25, 0.25], ["Sc", "4a", 0, 0, 0], ["Ir", "4b", 0.5, 0.5, 0.5], ["O", "24e", 0.2577, 0, 0]], "relaxed_in": "r²SCAN", "starting_structure": "a calculated one from the Materials Project"}, "ground_state": {"method": "r²SCAN", "program": "our DFT code", "energy_above_hull_meV_per_atom": 0, "magnetic_order": "ferromagnetic"}, "notes_on_the_results": {"notes": ["Within 1.5 eV of the Fermi level the density of states, per eV and atom and averaged over about 0.1 eV, is highest (0.47) at −0.75 eV. It stays above half of that from −1.08 to −0.38 eV. Within 1.5 eV of the Fermi level it is lowest (0.000) at the upper end of that range.", "The remaining notes are on the crystal's structure and ground state.", "The Ir ions lie on a symmetry axis and, by a rough count from the net moment, may have their d level partly filled. Uniform strains that split it led to no clearly lower state, but no run started from a Jahn–Teller distortion that alternates from ion to ion. So r²SCAN could have missed a gap that needs such a distortion, or an order of the orbitals or charges.", "By the formula's charges, its Ir has four 5d electrons, and in an octahedron spin–orbit coupling usually leaves such an ion with no moment (J = 0). So the real crystal may well have no moments on Ir, and no order of them. In our tests K₂OsBr₆ and Ba₂YIrO₆ kept their moments even with the coupling, though both are really non-magnetic (Warzanowski et al., doi:10.1103/PhysRevB.108.125120, 2023; and Hammerath et al., arXiv:1707.06027, 2017)."]}, "run_times": {"this_property": ["Our DFT code, r²SCAN single point with density of states, 2 runs (10 atoms, 8×8×8 k-mesh, 14×14×14 k-mesh for the density of states, spin-polarised): 16 to 19 s each on 16 vCPUs (AMD EPYC).", "Of these, the runs added for the analysis of the shells (methods run: r²SCAN) used 5.1 vCPU-minutes.", "Of these, the runs added for the analysis of the Fermi level (methods run: r²SCAN) used 4.3 vCPU-minutes.", "A calculation may also rest on runs that weren't added for it."]}}